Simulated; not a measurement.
{"formula": "BaSn2S5", "space_group": "Pccn", "property": "the gap and the moments in a hybrid functional", "method": {"name": "a hybrid functional, starting from the crystal as relaxed in r²SCAN+rVV10", "program": "dft", "settings": {"hybrid": "B3LYP"}, "run_in": "B3LYP", "as_run": ["The DFT code calculated the crystal as relaxed in r²SCAN+rVV10, with no atom moved, in B3LYP, which has 20% exact exchange at every range, with parameters fitted to molecules."], "in_general": "Bands and any moments are made self-consistent in the hybrid from the ground state's magnetic order, with atoms held and without spin–orbit coupling. The less a crystal screens, the more exact exchange it needs. In our tests against 125 nonmagnetic solids' measured gaps, HSE06 was mostly nearer where PBE0 gave under 5 eV, which averaged 0.5 too wide. PBE0 was nearer above. Beyond 6.5 eV both fell short. The DFT code gives the levels and the moments, and our own scripts find the band edges among them."}, "notes": ["The DFT code calculated the crystal as relaxed in r²SCAN+rVV10, with no atom moved, in B3LYP, which has 20% exact exchange at every range, with parameters fitted to molecules."], "values": {"band_gap_by_B3LYP_in_eV": 2.8}, "structure": {"cell": {"a": 6.673, "b": 10.693, "c": 11.352}, "sites": [["Ba", "4c", 0.25, 0.25, 0.1979], ["Sn", "8e", 0.2463, 0.5597, 0.4716], ["S", "4d", 0.25, 0.75, 0.3438], ["S", "8e", 0.0499, 0.5287, 0.6505], ["S", "8e", 0.0708, 0.1357, 0.4364]], "relaxed_in": "r²SCAN+rVV10", "starting_structure": "a measured one from the Crystallography Open Database"}, "notes_on_the_results": {"notes": ["Band gap (B3LYP): 2.80 eV, indirect, from a point near k = (0, 0, 0.39) to Γ. At their nearest, the two edges' k-points lie 0.22 Å⁻¹ apart. The least direct gap is 2.86 eV, at Γ. r²SCAN+rVV10's own gap is 1.97 eV, and its least direct gap is 2.04 eV. Here k is in the reciprocal axes of the conventional cell."]}, "run_times": {"this_calculation": ["B3LYP single point with band energies (32 atoms, 12 k-points, bands at 8 k-points): 41 s on 32 vCPUs (AMD EPYC)."]}}